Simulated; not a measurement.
{"material": "amorphous Lu₀.₇Hf₀.₃O₁.₆₅ on GaN", "family": "amorphous insulators on GaN and silicon carbide", "design": {"channel": "GaN", "host": "Lu", "guest": "Hf", "share": 0.3, "nitrogen": 0}, "what": "one cell of amorphous Lu₀.₇Hf₀.₃O₁.₆₅", "formula": "Hf11Lu26O61", "method": "Quenched from the melt with the learned potential PET-MAD, which also gave the vibrations, and relaxed with its cell in r²SCAN (our DFT code). The gap with vibrations is from one snapshot, so its difference from the gap at rest is noisy. A gap is at Γ. It passes over one filled level for every 20 anions, and up to as many empty ones that are spread over fewer than ten atoms. The optical permittivity is from r²SCAN in VASP.", "check_against_measurements": {"summary": "Barriers for holes were compared with 18 photoemission values from three groups, mostly of simple oxides on GaN. A change of insulator within one group's values was 0.63 eV off, against 1.03 eV for predicting no change, but among the metal oxides alone it was hardly better than predicting no change. Barriers for electrons failed the same check (1.6 eV off, no better than no change), and oxynitrides, the interface's own dipole and the other properties are unchecked.", "properties": {"barrier for holes": {"bar": "missed, with an error in a change of 0.63 eV, where 0.5 was allowed and predicting no change gives 1.03", "least_change_taken_as_resolved": "0.65 eV"}}, "failed": {"barrier for electrons": "an error in a change of 1.63 eV, against a bar of 0.50 and 1.60 for predicting no change"}}, "known_limit": "Against 12 measured cases on GaN and SiC, ten of this method's conduction edges were within about 0.8 eV, as often high as low. MgO's was about 3 eV too low, and that of an oxide of Al and Ti 1.5 eV too high. So a change in the barrier for electrons between insulators was no better than predicting none.", "caveats": ["By our own rule, a cell is partly crystallised if its cations' strongest Bragg peak is over half a perfect crystal's. Glassy ones have 0.15 to 0.4 of it, and some lie between.", "The hybrid's gaps of these glasses can miss those of real films by about 2 eV either way. Silica's is 9.9 eV against a measured 8.9 (Afanas'ev and Stesmans, 2000), and MgO's barriers on GaN are 2.3 eV for holes and 0.1 for electrons, against a measured 1.2 and 2.8 (Supardan and colleagues, 2019)."], "quench_ps": 14.7, "partly_crystallised": false, "density_g_cm3": 8.991, "optical_permittivity_zz": 3.763, "gap_ev": {"r2scan": 3.927, "hse06": 5.063, "dielectric_dependent_pbe0": 5.942, "dielectric_dependent_pbe0_with_vibrations": 5.657}, "cations": {"Hf": {"anions_around": 5.727, "median_bond_angstrom": 2.075}, "Lu": {"anions_around": 6.154, "median_bond_angstrom": 2.23}}, "largest_force_left_ev_angstrom": 0.035, "structure_from_learned_potential": {"lattice_angstrom": [[11.138, 0.0, 0.0], [0.0, 11.138, 0.0], [0.0, 0.0, 11.138]], "sites_fractional": [["O", 0.0473, 0.7525, 0.4635], ["O", 0.2962, 0.6412, 0.3971], ["O", 0.835, 0.2586, 0.1486], ["O", 0.3721, 0.4035, 0.3425], ["Hf", 0.3253, 0.5701, 0.8154], ["Lu", 0.7789, 0.2806, 0.7573], ["O", 0.398, 0.1816, 0.9135], ["Hf", 0.2619, 0.127, 0.0151], ["Lu", 0.1658, 0.3274, 0.774], ["O", 0.6521, 0.134, 0.1016], ["O", 0.0142, 0.0026, 0.4439], ["Hf", 0.1111, 0.5514, 0.0075], ["O", 0.2158, 0.9513, 0.0146], ["O", 0.5458, 0.8043, 0.5791], ["O", 0.4215, 0.6823, 0.13], ["Hf", 0.9797, 0.8707, 0.5851], ["Lu", 0.8063, 0.5177, 0.9728], ["O", 0.0011, 0.2943, 0.3636], ["Lu", 0.5823, 0.0084, 0.2402], ["Lu", 0.3505, 0.5131, 0.1803], ["O", 0.9881, 0.929, 0.9371], ["O", 0.6095, 0.225, 0.838], ["Lu", 0.2042, 0.0514, 0.5525], ["O", 0.7299, 0.8677, 0.2445], ["Lu", 0.0716, 0.6746, 0.2958], ["Lu", 0.5426, 0.7264, 0.9809], ["Lu", 0.9127, 0.4059, 0.232], ["O", 0.1953, 0.2167, 0.1553], ["Hf", 0.8287, 0.1053, 0.0574], ["O", 0.4977, 0.5658, 0.8668], ["O", 0.4844, 0.3765, 0.1027], ["O", 0.9652, 0.3857, 0.7402], ["O", 0.7257, 0.695, 0.0359], ["Hf", 0.6609, 0.226, 0.4668], ["Lu", 0.3525, 0.8657, 0.1618], ["Lu", 0.8223, 0.8139, 0.8967], ["Lu", 0.492, 0.3615, 0.9111], ["O", 0.3557, 0.3883, 0.7569], ["Lu", 0.6475, 0.3136, 0.1869], ["O", 0.6507, 0.1002, 0.5975], ["O", 0.5618, 0.5424, 0.5439], ["Lu", 0.4921, 0.1578, 0.6977], ["Lu", 0.1475, 0.8371, 0.8405], ["Lu", 0.9842, 0.0809, 0.8015], ["Lu", 0.6863, 0.9172, 0.6506], ["O", 0.7447, 0.4961, 0.1516], ["O", 0.3349, 0.5992, 0.6385], ["O", 0.8647, 0.9016, 0.7275], ["O", 0.901, 0.1606, 0.6559], ["O", 0.9154, 0.635, 0.8711], ["O", 0.7431, 0.9738, 0.9637], ["O", 0.6999, 0.4475, 0.8343], ["O", 0.3274, 0.7583, 0.8353], ["O", 0.6581, 0.7592, 0.8069], ["O", 0.506, 0.2821, 0.549], ["Lu", 0.3622, 0.2224, 0.2769], ["Hf", 0.8529, 0.9529, 0.3455], ["O", 0.1479, 0.233, 0.6146], ["O", 0.1106, 0.7301, 0.0009], ["Lu", 0.4063, 0.868, 0.6903], ["O", 0.7457, 0.0854, 0.36], ["O", 0.0678, 0.7335, 0.6939], ["O", 0.8161, 0.8688, 0.4978], ["O", 0.4603, 0.8829, 0.3178], ["Lu", 0.978, 0.3026, 0.5556], ["O", 0.1539, 0.5426, 0.185], ["O", 0.8882, 0.5811, 0.3252], ["O", 0.3947, 0.0743, 0.1451], ["O", 0.0964, 0.9667, 0.6951], ["O", 0.8155, 0.5962, 0.6265], ["O", 0.2659, 0.8426, 0.563], ["O", 0.2452, 0.1247, 0.3834], ["O", 0.97, 0.453, 0.0471], ["O", 0.7685, 0.3437, 0.5693], ["O", 0.5481, 0.1923, 0.3174], ["O", 0.6435, 0.6488, 0.3399], ["Hf", 0.056, 0.8785, 0.1023], ["Lu", 0.5602, 0.052, 0.9507], ["O", 0.1407, 0.5278, 0.8204], ["O", 0.1376, 0.1782, 0.8874], ["O", 0.2855, 0.4921, 0.9887], ["O", 0.5137, 0.8973, 0.0526], ["Lu", 0.7398, 0.5209, 0.4595], ["O", 0.1703, 0.8341, 0.2309], ["Lu", 0.403, 0.4397, 0.5277], ["Hf", 0.1982, 0.6764, 0.5435], ["Lu", 0.6394, 0.5931, 0.7178], ["Hf", 0.7668, 0.6795, 0.2165], ["O", 0.3482, 0.0472, 0.6641], ["O", 0.8667, 0.1889, 0.9091], ["O", 0.5435, 0.9782, 0.7755], ["O", 0.957, 0.0226, 0.1826], ["Hf", 0.9767, 0.5657, 0.7073], ["O", 0.9386, 0.7662, 0.1859], ["O", 0.0853, 0.5203, 0.5655], ["Lu", 0.4842, 0.7254, 0.4183], ["Lu", 0.081, 0.1425, 0.2955], ["O", 0.7287, 0.3616, 0.3508]]}, "structure_after_r2scan": {"lattice_angstrom": [[11.035, 0.022, 0.398], [0.022, 11.128, 0.202], [0.398, 0.202, 11.281]], "sites_fractional": [["O", 0.0819, 0.7801, 0.4492], ["O", 0.3166, 0.6161, 0.3998], ["O", 0.8335, 0.2573, 0.1374], ["O", 0.3622, 0.3838, 0.3521], ["Hf", 0.322, 0.5612, 0.8137], ["Lu", 0.7888, 0.2932, 0.7461], ["O", 0.4096, 0.1734, 0.9192], ["Hf", 0.2576, 0.1235, 0.0131], ["Lu", 0.1579, 0.3344, 0.7667], ["O", 0.6483, 0.1321, 0.1075], ["O", 0.9977, 0.0071, 0.4254], ["Hf", 0.1276, 0.5379, 0.0342], ["O", 0.2054, 0.959, 0.0548], ["O", 0.5551, 0.8059, 0.6038], ["O", 0.438, 0.6755, 0.1483], ["Hf", 0.9913, 0.883, 0.5679], ["Lu", 0.8176, 0.5318, 0.9659], ["O", 0.9998, 0.2935, 0.3479], ["Lu", 0.5768, 0.0142, 0.2635], ["Lu", 0.3454, 0.5186, 0.2167], ["O", 0.9973, 0.9099, 0.9357], ["O", 0.6139, 0.2785, 0.8369], ["Lu", 0.2031, 0.1099, 0.5652], ["O", 0.7104, 0.8653, 0.2508], ["Lu", 0.046, 0.6527, 0.3236], ["Lu", 0.5414, 0.7065, 0.9855], ["Lu", 0.9008, 0.4005, 0.227], ["O", 0.2001, 0.2189, 0.1465], ["Hf", 0.8265, 0.107, 0.0513], ["O", 0.5035, 0.5641, 0.8586], ["O", 0.4649, 0.3578, 0.1272], ["O", 0.9791, 0.4002, 0.7171], ["O", 0.7326, 0.7029, 0.0372], ["Hf", 0.672, 0.2209, 0.47], ["Lu", 0.3512, 0.8565, 0.1707], ["Lu", 0.8166, 0.827, 0.8954], ["Lu", 0.4683, 0.364, 0.9356], ["O", 0.3521, 0.3752, 0.7867], ["Lu", 0.6405, 0.3116, 0.1884], ["O", 0.6868, 0.1269, 0.628], ["O", 0.5417, 0.5497, 0.5566], ["Lu", 0.4972, 0.1772, 0.7187], ["Lu", 0.1024, 0.7739, 0.8298], ["Lu", 0.0057, 0.0649, 0.7985], ["Lu", 0.6914, 0.9295, 0.6606], ["O", 0.729, 0.4926, 0.1395], ["O", 0.28, 0.5504, 0.6447], ["O", 0.875, 0.9247, 0.7246], ["O", 0.0241, 0.1785, 0.6451], ["O", 0.9225, 0.662, 0.8501], ["O", 0.7355, 0.9728, 0.9782], ["O", 0.7658, 0.4874, 0.7948], ["O", 0.2975, 0.7447, 0.8161], ["O", 0.663, 0.7728, 0.8106], ["O", 0.5232, 0.2885, 0.5558], ["Lu", 0.3623, 0.2194, 0.2653], ["Hf", 0.847, 0.9354, 0.3409], ["O", 0.2151, 0.3078, 0.5838], ["O", 0.0901, 0.709, 0.0168], ["Lu", 0.3966, 0.8855, 0.7011], ["O", 0.7343, 0.0699, 0.3738], ["O", 0.052, 0.7178, 0.6628], ["O", 0.8212, 0.862, 0.504], ["O", 0.4529, 0.8782, 0.3226], ["Lu", 0.0147, 0.3422, 0.5266], ["O", 0.1439, 0.5243, 0.2114], ["O", 0.8658, 0.5703, 0.3169], ["O", 0.4104, 0.0601, 0.1439], ["O", 0.1194, 0.9479, 0.6788], ["O", 0.7966, 0.6153, 0.5927], ["O", 0.3181, 0.7991, 0.5592], ["O", 0.2297, 0.1263, 0.3802], ["O", 0.9691, 0.4574, 0.0467], ["O", 0.801, 0.3396, 0.5539], ["O", 0.5418, 0.1904, 0.3324], ["O", 0.6294, 0.6424, 0.3432], ["Hf", 0.056, 0.8629, 0.1093], ["Lu", 0.5482, 0.0371, 0.9702], ["O", 0.1423, 0.5227, 0.8493], ["O", 0.149, 0.1704, 0.8805], ["O", 0.3071, 0.5023, 0.0038], ["O", 0.4644, 0.8719, 0.0032], ["Lu", 0.7185, 0.5121, 0.4581], ["O", 0.1687, 0.7893, 0.2196], ["Lu", 0.3832, 0.4212, 0.5289], ["Hf", 0.2035, 0.6709, 0.5351], ["Lu", 0.6291, 0.6237, 0.7042], ["Hf", 0.753, 0.6829, 0.2185], ["O", 0.3581, 0.0675, 0.6504], ["O", 0.869, 0.1771, 0.888], ["O", 0.5416, 0.9953, 0.781], ["O", 0.949, 0.0202, 0.173], ["Hf", 0.9336, 0.5722, 0.6876], ["O", 0.9235, 0.7807, 0.2311], ["O", 0.047, 0.5385, 0.5123], ["Lu", 0.4782, 0.7314, 0.4446], ["Lu", 0.0726, 0.1358, 0.2866], ["O", 0.7226, 0.3562, 0.3466]]}, "run_times": ["r²SCAN and HSE06 on the channel's crystal in our DFT code (4 atoms): 11 s on 16 vCPUs (Intel Xeon).", "melt, quench and vibrations of the glass with PET-MAD, 6 runs (98 atoms): 1,496 to 2,487 s each on 4 vCPUs (AMD EPYC, Intel Xeon).", "r²SCAN relaxation of the glass in our DFT code, 6 runs (98 atoms): 164 to 827 s each on 16 vCPUs (AMD EPYC, Intel Xeon).", "levels of the glass in our DFT code, once with HSE06 and twice with dielectric-dependent PBE0, 6 runs (98 atoms): 479 to 1,295 s each on 16 vCPUs (AMD EPYC, Intel Xeon).", "melt and quench of the insulator on the channel with PET-MAD, 10 runs (283 atoms): 950 to 2,119 s each on 16 vCPUs (AMD EPYC, Intel Xeon).", "r²SCAN relaxation of the stack in our DFT code, 10 runs (373 atoms): 383 to 967 s each on 16 vCPUs (AMD EPYC, Intel Xeon)."]}